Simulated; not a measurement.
{"formula": "SnSiSe4", "space_group": "P-42c", "property": "electric field gradients and quadrupole couplings", "method": {"name": "r²SCAN+rVV10", "program": "dft", "known_error": "In our tests on 74 crystals, 83 quadrupole couplings of various elements lay typically 10% from the measured ones, and within 25% four times in five, though small ones can be far off."}, "notes": ["The gradients are for atoms at rest. Vzz is the tensor's principal value of largest size.", "Spin–orbit coupling is left out, which can move the gradients at and beside Sn. In our tests it moved some heavy elements' by next to nothing, and Bi's in Bi₂Se₃ by over half."], "caution": "The crystal's structure or ground state is in some doubt; see the notes after the results.", "structure": {"cell": {"a": 5.861, "c": 9.689}, "sites": [["Sn", "2e", 0, 0, 0], ["Si", "2b", 0.5, 0, 0.25], ["Se", "8n", 0.2544, 0.2829, 0.6296]], "relaxed_in": "r²SCAN+rVV10", "starting_structure": "a calculated one from the Alexandria database"}, "values": {"sites": {"Sn": {"Vzz_1e21_V_per_m2": 3.75, "asymmetry": 0.0}, "Si": {"Vzz_1e21_V_per_m2": 0.72, "asymmetry": 0.55}, "Se": {"Vzz_1e21_V_per_m2": -37.2, "asymmetry": 0.55, "Vzz_axis": "at 89° to its shortest bond (to Si)"}}}, "ground_state": {"method": "r²SCAN+rVV10", "program": "dft", "energy_above_hull_meV_per_atom": 33, "magnetic_order": "none"}, "notes_on_the_results": {"notes": ["By Löwdin's projections, Se's p orbital along the axis of Vzz holds 1.79 electrons, and the two across it 1.32 each on average. These counts move charge from anions to cations, so they compare only between sites with like neighbours, and to about 0.03 electron. In our tests such counts followed large changes of a gradient, but not always those of about 10%.", "The remaining notes are on the crystal's structure and ground state.", "At its size, the gap in r²SCAN+rVV10 is typically 20 to 40% too narrow, by our tests, and can be under half the real one."]}, "run_times": {"this_property": ["r²SCAN+rVV10 single point with electric field gradients (12 atoms, 128 k-points): 22 s on 4 vCPUs (AMD EPYC).", "r²SCAN+rVV10 single point (12 atoms, 128 k-points): 33 s on 4 vCPUs (AMD EPYC).", "Together these used 3.7 vCPU-minutes."]}}